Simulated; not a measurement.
{"formula": "Mg5Pd6Sb", "space_group": "Cmmm", "property": "relaxed structure and formation energy", "method": {"name": "r²SCAN", "program": "dft", "known_error": "On alloys and other crystals with few anions or none in our tests, it missed measured formation enthalpies by 0.05 eV per atom and volumes by 1.5% on average. Its competing phases and elements may have used any of our builds. Put on one zero, their energies agreed within 0.13 meV per atom in nine of ten, but about one magnetic run in fifty ended in another state."}, "notes": ["A learned potential took the relaxation's first steps, and DFT finished it. No distortion of lower symmetry was looked for, except any that an order of spins or orbitals brings, so the crystal may be unstable against one.", "The values with spin–orbit coupling rest on a further run, with no atom moved. All the others leave it out.", "The hull is built from a list of measured and predicted phases of these elements, in the same method. Most of those were relaxed by a learned potential and then loosely by DFT, which in a few left the potential's cell as it was.", "In our tests the cohesive energies of 22 transition metals missed by 0.4 eV per atom on average, and a compound carries its elements' errors in proportion.", "The states at the Fermi level are averaged over about 0.1 eV.", "A label such as Mg1 counts that element's sites, in the structure's order.", "The formation energy is relative to hcp Mg, fcc Pd (ferromagnetic in r²SCAN, unlike the real metal; the moments lower that metal by about 10 meV per Pd atom) and rhombohedral Sb."], "structure": {"cell": {"a": 4.529, "b": 13.622, "c": 6.287}, "sites": [["Mg", "2a", 0, 0, 0], ["Mg", "4i", 0, 0.3319, 0], ["Mg", "4j", 0, 0.3305, 0.5], ["Pd", "4l", 0, 0.5, 0.2471], ["Pd", "8n", 0, 0.1667, 0.2508], ["Sb", "2d", 0, 0, 0.5]], "relaxed_in": "r²SCAN", "before_relaxation": {"source": "a calculated one from the Alexandria database", "space_group": "P2/m", "cell": {"a": 4.486, "b": 6.568, "c": 7.055, "beta": 106.93}, "sites": [["Mg", "1a", 0, 0, 0], ["Mg", "2m", 0.3324, 0, 0.664], ["Mg", "2n", 0.331, 0.5, 0.662], ["Pd", "2j", 0.5, 0.2445, 0], ["Pd", "4o", 0.1671, 0.2499, 0.3337], ["Sb", "1b", 0, 0.5, 0]]}}, "values": {"formation_energy_eV_per_atom": -0.684, "energy_above_hull_meV_per_atom": 7, "cohesive_energy_eV_per_atom": 3.66, "band_gap_eV": 0.0, "states_at_fermi_level_per_eV_per_atom": 0.36, "unenhanced_sommerfeld_coefficient_mJ_per_K2_per_mol_of_atoms": 0.86, "density_g_per_cm3": 7.55, "volume_Å3_per_atom": 16.16, "magnetic_order": "none", "formation_energy_with_spin_orbit_eV_per_atom": -0.678, "band_gap_with_spin_orbit_eV": 0.0, "states_at_fermi_level_with_spin_orbit_per_eV_per_atom": 0.37, "dimensions_of_bonding": 3, "is_polar": false, "nearest_neighbours_Å": {"Mg–Pd": 2.73, "Pd–Sb": 2.76}, "neighbours": {"Mg1": "8 Pd (4 at 2.75 and 4 at 2.76 Å), 2 Sb at 3.14 Å and 4 Mg at 3.22 Å", "Mg2": "8 Pd (2 at 2.75, 4 at 2.76 and 2 at 2.77 Å) and 6 Mg (2 at 3.14, 2 at 3.18 and 2 at 3.22 Å)", "Mg3": "8 Pd (2 at 2.73, 4 at 2.75 and 2 at 2.80 Å), 4 Mg (2 at 3.14 and 2 at 3.15 Å) and 2 Sb at 3.23 Å", "Pd1": "6 Mg (2 at 2.75, 2 at 2.77 and 2 at 2.80 Å), 2 Sb at 2.77 Å and 6 Pd (1 at 3.11, 1 at 3.18 and 4 at 3.21 Å)", "Pd2": "7 Mg (1 at 2.73, 3 at 2.75 and 3 at 2.76 Å), 1 Sb at 2.76 Å and 6 Pd (1 at 3.13, 1 at 3.15 and 4 at 3.21 Å)", "Sb": "8 Pd (4 at 2.76 and 4 at 2.77 Å) and 6 Mg (2 at 3.14 and 4 at 3.23 Å)"}, "lowest_mixture_of_other_formulas": [{"formula": "MgPd", "space_group": "Pm-3m", "share_of_atoms": 0.611, "formation_energy_eV_per_atom": -0.717, "structure_is_from": "the Materials Project"}, {"formula": "Mg2Pd5Sb", "space_group": "Pbam", "share_of_atoms": 0.222, "formation_energy_eV_per_atom": -0.639, "structure_is_from": "Alexandria"}, {"formula": "MgPdSb", "space_group": "F-43m", "share_of_atoms": 0.167, "formation_energy_eV_per_atom": -0.668, "structure_is_from": "the Materials Project"}], "energy_above_that_mixture_meV_per_atom": 7}, "notes_on_the_results": {"notes": ["The crystal's relaxation began in space group P2/m with 12 atoms in the primitive cell, and ended within 0.03 Å of the higher symmetry of space group Cmmm.", "No other structure of this formula was found to lie lower.", "No lower state came from starting with parallel spins."]}, "run_times": {"relaxation_and_ground_state": ["The learned potential PET-MAD, first guess at the structure, which DFT may not use (12 atoms): 11 s on 4 vCPUs (AMD EPYC).", "r²SCAN single point, 2 runs (12 atoms): 12 s (162 k-points, light settings) and 22 s (48 k-points, spin-polarised) on 4 vCPUs (AMD EPYC).", "r²SCAN single point, 2 runs (12 atoms, 162 k-points, spin-polarised, light settings): 9 to 10 s each on 16 vCPUs (AMD EPYC).", "r²SCAN relaxation, 2 runs (12 atoms): 19 s (192 k-points, 7 steps) and 26 s (480 k-points, 5 steps) on 16 vCPUs (AMD EPYC).", "r²SCAN single point with band energies (12 atoms, 216 k-points, bands at 340 k-points): 16 s on 16 vCPUs (AMD EPYC).", "r²SCAN single point with density of states (12 atoms, 96 k-points, 768-point k-mesh for the density of states): 12 s on 16 vCPUs (AMD EPYC).", "r²SCAN+SOC single point with density of states (12 atoms, 96 k-points, 768-point k-mesh for the density of states): 53 s on 16 vCPUs (AMD EPYC).", "Together these used 42 vCPU-minutes."]}}